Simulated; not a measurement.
{"formula": "Sr2Pt4Ga3Al", "space_group": "P-4m2", "property": "surface energy and work function", "of": {"face": "(0 0 1)", "terminations": ["half a plane of Sr, with Ga at 1.27 Å beneath it as cut", "half a plane of Sr, with Pt at 1.31 Å beneath it as cut"]}, "method": {"name": "r²SCAN on a slab", "program": "dft", "known_error": "In our r²SCAN tests, work functions were 0.2 eV too low on average and up to 0.7 (37 faces of 16 crystals), and five elements' mean surface energies within 21% of measurement; compounds' are untested."}, "notes": ["The surface stress is rough: in our test on one face of a metal, it went from 0.8 to 1.9 N/m with the mesh and the thickness.", "The cut leaves half of one plane on each side, and a face that ends in a whole plane can have very different values.", "The cut breaks 22.0 Sr–Pt (3.29 to 3.41 Å), 16.5 Sr–Ga (3.27 to 3.45 Å), 5.5 Pt–Ga (2.58 Å) and 5.5 Sr–Al (3.45 Å) bonds per nm², for the two new faces together.", "The slab's two sides differ, so its energy and stress are their means, and any pair of numbers is in the order of the terminations.", "The slab is bare and stoichiometric. A learned potential (PET-OMat) chose its cut and starting positions, from which r²SCAN relaxed it, with its middle held. A reconstruction may have been missed, and no other thickness was tried.", "The values leave out spin–orbit coupling."], "values": {"mean_surface_energy_J_per_m2": 1.11, "work_function_eV": [1.98, 2.23], "mean_tensile_surface_stress_averaged_over_directions_N_per_m": 0.7, "outer_atoms_move_out_from_slab_middle_A": [{"Sr": -0.27}, {"Sr": -0.14}]}, "structure": {"cell": {"a": 4.266, "c": 10.749}, "sites": [["Sr", "2g", 0, 0.5, 0.2477], ["Pt", "1a", 0, 0, 0], ["Pt", "1b", 0.5, 0.5, 0], ["Pt", "2g", 0, 0.5, 0.6303], ["Ga", "1c", 0.5, 0.5, 0.5], ["Ga", "2g", 0, 0.5, 0.8707], ["Al", "1d", 0, 0, 0.5]], "relaxed_in": "r²SCAN", "starting_structure": "a calculated one from the Alexandria database", "slab": {"atoms": 40, "thickness_A": 21.5, "surface_cell": {"a": 6.03, "b": 6.03, "gamma": 90.0}}}, "ground_state": {"method": "r²SCAN", "program": "dft", "energy_above_hull_meV_per_atom": 4, "magnetic_order": "none"}, "notes_on_the_results": {"notes": ["Another cut of this face gives 1.07 J/m², as the mean of its two sides."]}, "run_times": {"this_property": ["The learned potential PET-OMat, first guess at the structure, which DFT may not use (10 atoms): 13 s on 4 vCPUs (AMD EPYC).", "The learned potential PET-OMat, screening and relaxations of candidate slabs, 4 runs (at most 112 atoms): from 29 s (1 face) to 4.6 min (13 faces) on 16 vCPUs, summing to 6.5 min.", "r²SCAN relaxation in a fixed cell, 5 runs (cell with vacuum): from 38 s (20 atoms, 81 k-points, 4 steps) to 3.0 min (30 atoms, 36 k-points, 5 steps) on 16 vCPUs, summing to 8.0 min.", "r²SCAN single point, 9 runs: from 18 s (10 atoms, 1,183 k-points) to 2.7 min (30 atoms, 78 k-points, cell with vacuum) on 16 vCPUs, summing to 9.9 min.", "Together these used 6.5 vCPU-hours.", "These runs were for 5 cuts of its faces together."]}}